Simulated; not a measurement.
{"material": "amorphous SiO₂/largely crystalline HfO₂ with an oxide layer of 75% Al and 25% Y", "family": "dipole layers between amorphous silica and largely crystalline hafnia", "design": {"dopant": "Al", "codopant": "Y", "share": 25}, "added_cations_1e14_per_cm2": {"Al": 5.44, "Y": 1.81}, "method": "Learned potentials made this structure. NEP89 quenched the two films, and PET-MAD relaxed them, and then, with every mass set to 25 u, melted the middle of the stack at 5000 K, held it at 3200 K for 4.5 ps, cooled it to 1400 K in 9 ps and then to 100 K, and relaxed it. r²SCAN at 500 eV (PAW, Γ point, dipole correction) then relaxed it for up to 12 steps, towards 0.12 eV/Å. Atoms tagged 0 stayed where the potentials put them, and those tagged 2 moved as one body. The undoped stacks' and crystalline oxides' values were calculated beforehand in the DFT code, with the same PAW files. A threshold shift is the vacuum step of a blank, which is the same stack with a layer of HfO₂, less this stack's.", "check_against_measurements": "This method missed its check: for six elements, differences between mean shifts were 0.32 V off, where 0.25 was allowed and predicting no change gives 0.44. That supports a large change's direction, and not its size. The other quantities are unchecked. Measured with Al alone, in other stacks: +40 mV for each 10¹⁴/cm² (Suarez-Segovia et al., IEEE Electron Device Letters), and +0.12 V for 0.56 nm of its oxide (Zheng et al., IEEE Transactions on Electron Devices, 2022). Measured with Y alone, in other stacks: −0.14 V for 0.1 nm of its oxide, and −0.22 V for 0.7 nm (Zheng et al., IEEE Transactions on Electron Devices, 2022).", "limits": "There is no silicon channel, gate metal or fixed charge, and the layer was put at the interface by hand. The potentials have no explicit long-range electrostatics. PET-MAD's energies favour large dipoles more than r²SCAN's do, so it probably exaggerates differences between layers. The slab's free faces can set its gap. The melt's height is fixed by an assumed volume for each oxide, which the added thickness mostly repeats.", "note": "This is one small glass. Its step scatters from glass to glass by 0.6 to 1.2 V, depending on the layer, so only the mean of many is a prediction. A state's shares are as the DFT code divides it among the atoms, and another division would give other shares.", "zero_of_the_shifts": "The blank only adds HfO₂ to HfO₂, which should shift nothing, yet its vacuum step lies 0.26 ± 0.05 V from that of the stack with no layer, for an unknown cause. So the zero of these shifts is unsure by about that much, and those from the blank were mostly more negative than the measured ones. This layer's mean shift is negative from the blank and positive from the stack with no layer, so the calculation doesn't show which way it moves a threshold.", "threshold_shift_of_all_cells_V": {"mean": -0.074, "standard_error": 0.081, "cells": 128, "mean_from_the_stack_with_no_layer": 0.19}, "r2SCAN": {"vacuum_step_hafnia_less_silica_eV": -0.971, "slab_gap_eV": 3.793, "highest_filled_state_shares": {"Si": 0.0, "O": 0.95, "Hf": 0.05, "Al": 0.0, "Y": 0.0}, "lowest_empty_state_shares": {"Si": 0.01, "O": 0.45, "Hf": 0.45, "Al": 0.04, "Y": 0.05}, "threshold_shift_V": -0.813, "largest_force_left_eV_per_angstrom": 0.051, "dopants": {"Al": {"effective_coordination_number": 3.98, "oxygen_bond_angstrom": 1.792, "share_of_its_oxygens_on_Si": 0.42, "share_of_its_oxygens_on_Hf": 0.53}, "Y": {"effective_coordination_number": 4.79, "oxygen_bond_angstrom": 2.245, "share_of_its_oxygens_on_Si": 0.6, "share_of_its_oxygens_on_Hf": 0.8}}, "Si_O_Si_bridges": 42, "oxygens_on_one_Si": 12, "O_O_bonds": 0}, "structure_from_the_learned_potentials": {"cell_angstrom": [10.5, 10.5, 29.0], "elements": "Si Si Si O O Si O Si O O O O O Si O Si O Si O O O Si O O Si O O O O O Si Si Si O Si Si O Si O O O O Si O Si O O O O O Si Si O O O Si Si O O O Si O O Si O O O O O O O O O O Hf O Hf Hf Hf O O Hf O O O O O O Hf Hf O Hf Hf O O Hf Hf O O Hf Hf Hf O O O Hf O Hf O Hf Hf O O O O O Hf O O Hf O O O O O O O O O O Hf O O O O O Hf O O Hf O O O Hf O O Al O Al O Y Al Al Al O O O O O Y O O Al O", "tags": "01111111100001010101110111110010001100111110011111000000000100001001011121112222112112211221212212122121211122121112112211112121121122212122222111111111111111111111", "positions_angstrom": [[6.223, 4.49, 6.639], [6.188, 4.506, 9.654], [8.329, 2.574, 10.628], [3.332, 3.152, 11.108], [5.257, 2.107, 12.678], [1.014, 5.75, 10.983], [0.935, 4.961, 9.567], [10.266, 5.819, 13.748], [10.486, 5.36, 12.187], [4.187, 0.811, 5.988], [7.568, 8.087, 6.09], [6.368, 3.982, 8.166], [7.666, 4.291, 5.891], [5.396, 8.155, 12.985], [9.73, 7.758, 7.571], [3.904, 1.787, 11.699], [4.166, 2.169, 8.182], [5.293, 3.758, 13.189], [9.373, 4.705, 7.825], [8.575, 1.899, 12.043], [2.799, 1.191, 12.658], [1.688, 0.026, 12.853], [4.89, 8.663, 6.443], [0.271, 0.594, 13.242], [8.407, 9.372, 11.421], [6.927, 5.866, 10.031], [8.002, 7.881, 10.954], [7.204, 10.313, 10.836], [3.679, 10.112, 8.282], [10.27, 10.38, 7.298], [7.506, 0.207, 9.285], [9.988, 9.17, 8.312], [6.169, 7.696, 6.899], [6.127, 0.39, 8.464], [6.624, 7.436, 10.163], [3.815, 4.697, 11.051], [9.416, 6.224, 5.541], [9.2, 7.764, 6.036], [9.566, 3.502, 10.158], [2.578, 5.622, 11.453], [8.427, 9.699, 13.018], [9.966, 9.59, 11.026], [0.851, 8.884, 10.563], [8.571, 9.499, 8.989], [10.389, 3.931, 8.838], [5.477, 7.844, 11.307], [8.298, 1.588, 9.315], [6.868, 3.357, 10.604], [0.785, 7.316, 10.79], [5.39, 9.766, 13.307], [9.216, 4.729, 6.195], [3.746, 9.859, 6.662], [6.428, 7.874, 8.522], [5.076, 3.48, 6.033], [2.205, 9.547, 6.121], [0.645, 10.102, 5.965], [0.906, 2.618, 6.296], [0.977, 9.071, 8.932], [0.717, 1.18, 5.493], [4.571, 4.868, 9.648], [3.995, 2.358, 6.562], [5.842, 6.102, 6.6], [2.51, 2.918, 6.17], [4.596, 0.791, 8.944], [4.415, 0.827, 10.53], [0.59, 2.769, 7.916], [10.373, 3.712, 5.619], [1.925, 9.582, 11.535], [10.183, 8.895, 5.27], [4.118, 7.474, 13.756], [5.123, 4.856, 12.034], [6.733, 7.515, 13.707], [9.824, 4.482, 21.908], [7.311, 1.368, 14.461], [7.905, 4.448, 18.383], [6.27, 5.925, 17.892], [1.075, 0.347, 22.201], [6.324, 8.256, 23.298], [2.82, 3.009, 23.3], [6.324, 9.73, 21.908], [4.538, 4.131, 16.368], [9.9, 1.391, 19.588], [6.323, 1.757, 21.715], [9.988, 8.041, 17.657], [2.784, 5.911, 18.035], [4.572, 1.713, 23.673], [1.074, 1.718, 23.673], [4.604, 0.867, 19.95], [6.514, 1.426, 19.369], [9.824, 3.011, 23.3], [2.825, 9.732, 21.914], [9.79, 7.055, 19.438], [6.321, 3.008, 23.3], [0.826, 2.861, 19.649], [1.074, 6.966, 23.674], [9.827, 8.26, 23.302], [2.648, 0.386, 15.89], [2.824, 1.76, 21.715], [7.929, 8.228, 19.142], [4.574, 0.346, 22.2], [4.571, 5.594, 22.193], [8.338, 9.417, 17.364], [6.327, 7.006, 21.711], [4.6, 5.762, 20.071], [8.07, 1.713, 23.671], [8.624, 8.198, 14.453], [7.589, 7.823, 16.171], [2.709, 1.588, 19.577], [8.075, 6.963, 23.667], [1.073, 5.599, 22.197], [6.256, 7.209, 19.591], [1.07, 4.16, 23.726], [8.129, 0.465, 20.163], [3.089, 3.388, 18.766], [2.041, 2.262, 15.333], [4.572, 4.154, 23.721], [1.19, 4.442, 18.513], [1.062, 5.877, 20.082], [9.83, 1.762, 21.716], [2.824, 8.258, 23.3], [0.497, 3.54, 16.979], [6.926, 0.3, 17.792], [8.751, 5.95, 14.329], [6.043, 3.362, 18.835], [8.072, 4.155, 23.722], [7.957, 5.785, 20.042], [9.826, 9.732, 21.913], [1.147, 0.416, 20.151], [7.739, 4.097, 16.379], [6.323, 4.48, 21.908], [2.892, 7.212, 19.617], [8.466, 2.684, 18.976], [4.575, 6.961, 23.667], [2.822, 7.009, 21.713], [9.834, 7.012, 21.714], [2.285, 9.727, 14.155], [8.072, 5.594, 22.195], [9.751, 5.393, 18.317], [2.821, 4.482, 21.911], [8.073, 0.344, 22.2], [4.576, 9.403, 23.725], [8.072, 9.404, 23.726], [1.076, 9.408, 23.73], [4.549, 4.64, 18.275], [10.062, 0.056, 18.031], [4.445, 1.257, 15.28], [0.801, 9.234, 17.901], [1.276, 8.346, 19.351], [3.708, 2.982, 15.373], [4.581, 8.226, 19.287], [6.698, 5.909, 15.504], [7.833, 3.003, 14.996], [9.061, 1.031, 13.531], [0.517, 3.294, 15.297], [9.52, 2.575, 14.617], [2.523, 0.692, 17.786], [3.872, 3.822, 13.898], [0.172, 7.441, 13.96], [0.805, 4.925, 14.609], [2.234, 7.637, 14.784], [1.952, 8.998, 16.532], [9.1, 9.789, 15.509], [5.707, 0.795, 14.017], [6.611, 3.992, 14.065]]}, "structure_after_r2SCAN": {"cell_angstrom": [10.5, 10.5, 29.0], "elements": "Si Si Si O O Si O Si O O O O O Si O Si O Si O O O Si O O Si O O O O O Si Si Si O Si Si O Si O O O O Si O Si O O O O O Si Si O O O Si Si O O O Si O O Si O O O O O O O O O O Hf O Hf Hf Hf O O Hf O O O O O O Hf Hf O Hf Hf O O Hf Hf O O Hf Hf Hf O O O Hf O Hf O Hf Hf O O O O O Hf O O Hf O O O O O O O O O O Hf O O O O O Hf O O Hf O O O Hf O O Al O Al O Y Al Al Al O O O O O Y O O Al O", "tags": "01111111100001010101110111110010001100111110011111000000000100001001011121112222112112211221212212122121211122121112112211112121121122212122222111111111111111111111", "positions_angstrom": [[6.223, 4.49, 6.639], [6.246, 4.466, 9.669], [8.366, 2.536, 10.629], [3.409, 3.098, 11.224], [5.368, 1.976, 12.691], [1.084, 5.681, 10.978], [0.984, 4.915, 9.552], [10.362, 5.557, 13.751], [10.593, 5.193, 12.17], [4.187, 0.811, 5.988], [7.568, 8.087, 6.09], [6.368, 3.982, 8.166], [7.666, 4.291, 5.891], [5.504, 7.977, 12.979], [9.73, 7.758, 7.571], [3.985, 1.708, 11.749], [4.166, 2.169, 8.182], [5.408, 3.61, 13.257], [9.373, 4.705, 7.825], [8.664, 1.836, 12.022], [2.915, 1.042, 12.695], [1.794, -0.118, 12.844], [4.89, 8.663, 6.443], [0.373, 0.457, 13.175], [8.454, 9.3, 11.422], [7.029, 5.816, 9.97], [8.056, 7.826, 10.914], [7.245, 10.264, 10.864], [3.679, 10.112, 8.282], [10.27, 10.38, 7.298], [7.498, 0.185, 9.306], [9.988, 9.17, 8.312], [6.169, 7.696, 6.899], [6.127, 0.39, 8.464], [6.681, 7.372, 10.133], [3.902, 4.643, 11.161], [9.416, 6.224, 5.541], [9.2, 7.764, 6.036], [9.568, 3.493, 10.148], [2.643, 5.576, 11.476], [8.531, 9.552, 13.033], [10.004, 9.53, 11.005], [0.884, 8.816, 10.552], [8.571, 9.499, 8.989], [10.389, 3.931, 8.838], [5.551, 7.701, 11.3], [8.3, 1.56, 9.32], [6.903, 3.313, 10.624], [0.808, 7.244, 10.785], [5.508, 9.59, 13.264], [9.216, 4.729, 6.195], [3.746, 9.859, 6.662], [6.428, 7.874, 8.522], [5.076, 3.48, 6.033], [2.205, 9.547, 6.121], [0.645, 10.102, 5.965], [0.906, 2.618, 6.296], [0.977, 9.071, 8.932], [0.717, 1.18, 5.493], [4.644, 4.831, 9.756], [3.995, 2.358, 6.562], [5.842, 6.102, 6.6], [2.51, 2.918, 6.17], [4.596, 0.791, 8.944], [4.453, 0.799, 10.526], [0.59, 2.769, 7.916], [10.373, 3.712, 5.619], [2.001, 9.478, 11.498], [10.183, 8.895, 5.27], [4.2, 7.314, 13.694], [5.196, 4.772, 12.166], [6.817, 7.344, 13.745], [10.198, 3.907, 21.962], [7.478, 1.148, 14.413], [8.264, 3.937, 18.424], [6.608, 5.444, 17.969], [1.449, -0.228, 22.255], [6.698, 7.68, 23.352], [3.194, 2.433, 23.354], [6.698, 9.154, 21.963], [4.875, 3.738, 16.409], [10.26, 0.87, 19.645], [6.697, 1.181, 21.769], [10.312, 7.551, 17.691], [3.145, 5.366, 18.117], [4.946, 1.137, 23.727], [1.448, 1.142, 23.727], [4.969, 0.335, 20.009], [6.874, 0.912, 19.439], [10.197, 2.435, 23.354], [3.199, 9.157, 21.968], [10.148, 6.549, 19.478], [6.694, 2.432, 23.354], [1.199, 2.325, 19.679], [1.448, 6.39, 23.728], [10.201, 7.684, 23.356], [2.884, 0.063, 15.891], [3.198, 1.184, 21.769], [8.291, 7.693, 19.22], [4.947, -0.23, 22.254], [4.945, 5.018, 22.247], [8.662, 8.941, 17.437], [6.701, 6.43, 21.765], [4.96, 5.209, 20.136], [8.443, 1.137, 23.725], [8.727, 7.943, 14.432], [7.822, 7.452, 16.222], [3.074, 1.052, 19.627], [8.448, 6.387, 23.721], [1.447, 5.023, 22.251], [6.621, 6.673, 19.669], [1.444, 3.584, 23.781], [8.498, -0.067, 20.211], [3.453, 2.841, 18.784], [2.246, 1.937, 15.351], [4.946, 3.578, 23.775], [1.553, 3.926, 18.569], [1.433, 5.33, 20.141], [10.204, 1.186, 21.77], [3.198, 7.682, 23.354], [0.784, 3.166, 16.987], [7.216, -0.214, 17.869], [8.847, 5.668, 14.311], [6.41, 2.844, 18.88], [8.446, 3.579, 23.776], [8.298, 5.224, 20.098], [10.2, 9.156, 21.967], [1.511, -0.129, 20.192], [8.008, 3.75, 16.407], [6.697, 3.904, 21.962], [3.251, 6.663, 19.679], [8.839, 2.163, 18.986], [4.949, 6.385, 23.721], [3.196, 6.434, 21.767], [10.208, 6.436, 21.768], [2.324, 9.534, 14.138], [8.446, 5.019, 22.25], [10.103, 4.904, 18.39], [3.194, 3.906, 21.966], [8.447, -0.232, 22.254], [4.95, 8.827, 23.779], [8.446, 8.828, 23.78], [1.45, 8.832, 23.784], [4.911, 4.11, 18.349], [10.417, -0.44, 18.073], [4.648, 0.982, 15.269], [1.136, 8.729, 17.922], [1.646, 7.801, 19.343], [3.909, 2.686, 15.426], [4.938, 7.675, 19.356], [6.922, 5.576, 15.633], [8.009, 2.755, 14.972], [9.185, 0.891, 13.445], [0.705, 2.998, 15.296], [9.69, 2.334, 14.601], [2.863, 0.264, 17.795], [4.002, 3.631, 14.004], [0.247, 7.178, 13.947], [0.893, 4.643, 14.6], [2.335, 7.402, 14.683], [2.226, 8.625, 16.497], [9.306, 9.404, 15.575], [5.871, 0.597, 13.971], [6.761, 3.768, 14.097]]}, "run_times": ["melt and quench of 2 cells with the learned potential PET-MAD, 64 runs (164 atoms): 2,008 to 5,995 s each on 4 vCPUs (AMD EPYC, Intel Xeon).", "r²SCAN relaxation, 128 runs (164 atoms): 88 to 833 s each on 16 vCPUs (AMD EPYC, Intel Xeon).", "HSE06 single point, 4 runs (164 atoms): 411 to 614 s each on 16 vCPUs (AMD EPYC)."]}